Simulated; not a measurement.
{"formula": "Sr3Au2Sb2", "space_group": "C2/m", "property": "optical response and colour of a metal", "method": {"name": "r²SCAN+rVV10", "program": "dft", "known_error": "In our tests on 21 metals, its reflectance near 633 nm missed the measured one by 4 percentage points in the median, but by 19 to 28 in copper, TiN and AuAl₂, and in an earlier test by 38 in VN."}, "notes": ["The spectrum is that of independent particles, without local fields or spin–orbit coupling. The free electrons' damping isn't calculated, but taken as 0.1 eV. The transitions between bands are smeared by 0.1 eV, and their lifetimes, which would smooth peaks and dips, are left out.", "A reflectance is a flat surface's at normal incidence, and the colour is that of its mirror reflection in daylight. They and ε are means over polarisations. The film is free-standing and has that mean ε, and the sunlight is AM1.5G. The sphere is far smaller than the wavelength, and a value for a range is a mean over photon energy. The dip is the lowest clear local minimum from 390 to 750 nm, and its place is only rough.", "r²SCAN+rVV10 puts the filled d bands of Au too high, so any transitions from them begin too low, in a true metal by some tenths of an eV.", "The lowest plasmon is taken as the first energy at which ε₁ rises through zero with an ε₂ under 2, or under 5 if that zero is sharp. The strongest peak of energy loss can lie far higher. Over 8 eV ε₁ often grazes zero, so the plasmon can be many eV wide, and another zero could have counted. Its energy hasn't been tested against measurement."], "structure": {"cell": {"a": 11.668, "b": 4.718, "c": 8.064, "beta": 109.56}, "sites": [["Sr", "2a", 0, 0, 0], ["Sr", "4i", 0.1677, 0, 0.6499], ["Au", "4i", 0.3134, 0, 0.0613], ["Sb", "4i", 0.4551, 0, 0.6684]], "relaxed_in": "r²SCAN+rVV10", "starting_structure": "a calculated one from the Alexandria database"}, "values": {"unscreened_plasma_energy_of_free_electrons_eV": 3.13, "least_unscreened_plasma_energy_over_polarisations_eV": 1.5, "polarisation_of_plasmon_and_onset": "in the direction in which the crystal conducts best", "lowest_plasmon_eV": 12.04, "interband_onset_eV": null, "reflectance_percent": {"450 nm": 47, "550 nm": 34, "633 nm": 31, "650 nm": 32}, "permittivity_at_633_nm": {"ε1": 5.7, "ε2": 7.1}, "dip_in_reflectance": {"wavelength_nm": 620, "reflectance_percent": 31}, "interband_ε2": {"0.5 eV": 12, "0.75 eV": 7.6, "1 eV": 7.0, "1.25 eV": 10, "1.5 eV": 12, "2 eV": 7.0, "3 eV": 7.5, "5 eV": 6.1}, "colour_CIELAB": {"L*": 65, "a*": 1, "b*": -13, "C*": 13}, "sunlight_absorbed_by_an_opaque_piece_percent": 58, "daylight_through_a_10_nm_film_percent": 41, "width_of_hyperbolic_range_eV": 0.57, "absorption_of_a_small_sphere_in_water_um2_per_um3": {"400 to 700 nm": 16, "700 to 1350 nm": 10}, "mean_interband_ε2_from_800_to_2500_nm": 9.1}, "ground_state": {"method": "r²SCAN+rVV10", "program": "dft", "energy_above_hull_meV_per_atom": 79, "magnetic_order": "none"}, "notes_on_the_results": {"notes": ["The free electrons' plasma energy is 3.13 eV (4.0 at 16° from c, 3.3 along b and 1.5 at 36° from a). The plasmon is given for light polarised in the direction in which the crystal conducts best. That polarisation's ε₁ first rises through zero at 1.04 eV, but with an ε₂ of 12 that is too damped to count as a plasmon. The lowest zero that is sharp, or has little loss, is the plasmon at 12.04 eV.", "Up to 8 eV, the mean ε₂ of the transitions between bands has local peaks of 12 at 1.5 eV, 16 at 2.6 eV and 9.3 at 4.1 eV. For light polarised in the direction in which the crystal conducts best, the ε₂ of the transitions between bands is already over 1 at 0.3 eV, the lowest energy that is looked at, so no onset is given. A clear window, in which it stays under 1 just above the plasmon, is looked for only where the plasmon lies under 5 eV.", "At 633 nm, by axis, ε is 0.79 + 7.1i at 15° from c, 5.9 + 3.4i along b and 10 + 11i at 35° from a. Depending on the polarisation, the reflectance runs from 22 to 38%, a contrast of 17 points by the unrounded values.", "Between 0.5 and 5 eV, a small sphere of it in water absorbs with its most prominent peak at 3.14 eV, where its cross-section for each volume is 37 μm² per μm³ and ε is −2.2 + 5.7i for the polarisation that absorbs most. By 5 eV that cross-section has risen further, to 65. The sphere's plasmon needs ε₁ near −3.5 and a small ε₂.", "From 0.46 eV to 1.03 eV the crystal is hyperbolic: ε₁ is negative for one polarisation and positive for another, and in both larger in size than ε₂. The loss matters least at 0.63 eV, where ε is −30 + 16i at 16° from c and 13 + 6.6i at 36° from a. Its lower end is set by the positive ε₁, and just beyond it ε is 7.5 + 7.8i at 36° from a. Its upper end is set by the negative ε₁, and just beyond it ε is −4.0 + 4.2i along b."]}, "run_times": {"this_property": ["r²SCAN+rVV10 single point with independent-particle optics (7 atoms, 288 k-points, 122 bands, k·p interpolation between the k-points): 39 s on 16 vCPUs (AMD EPYC)."]}}